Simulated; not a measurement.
{"formula": "InSiSe3", "space_group": "P-31m", "property": "a calculation that gave no result", "of": {"calculation": "a search for hops in a learned potential", "settings": {"ion": "Se", "by": "interstitial"}}, "method": {"name": "a search for hops in a learned potential, for the crystal as relaxed in r²SCAN+rVV10", "program": "UPET 0.3.1, and the DFT code"}, "notes": ["The remaining notes are on the crystal's structure and ground state.", "The gap in r²SCAN+rVV10 is typically 20 to 30% too narrow, by our tests."], "structure": {"cell": {"a": 6.519, "c": 6.788}, "sites": [["In", "2c", "1/3", "2/3", 0], ["Si", "2e", 0, 0, 0.1677], ["Se", "6k", 0.3362, 0, 0.2608]], "relaxed_in": "r²SCAN+rVV10", "starting_structure": "a calculated one, made by putting other elements into a structure from the Materials Project or the Crystallography Open Database and relaxing it with the learned potential PET-OMat"}, "ground_state": {"method": "r²SCAN+rVV10", "program": "dft", "energy_above_hull_meV_per_atom": 0, "magnetic_order": "none"}, "notes_on_the_results": {"notes": ["No barrier is given for interstitial Se, since the search in the learned potential failed to reach the saddle of a hop that may decide the barrier, and a second search, in PET-OMat, gave no sound path either. So DFT had no sound path to calculate. The search ran in the learned potential PET-MAD, in a supercell of 60 atoms that repeats every 11.3 Å, with the crystal's lattice held. The interstitial and its saddles were then relaxed again in a cell of 180 atoms (17.7 Å), whose energies are given. The potential has no notion of charge. The interstitial can rest in several forms. Form A is a pair of Se atoms 2.35 Å apart that share one Se site. Form B, which is 0.05 eV higher, is a pair of Se atoms 2.31 Å apart that share one Se site. Form C, which is 0.07 eV higher, is at (0.33, 0.54, 0.30), with 1 In at 2.58 Å, 1 Si at 3.17 Å and 2 Se at 2.50 Å. Form D, which is 0.32 eV higher, is at (0.00, 0.50, 0.50), with 2 Se at 2.44 Å. Energies are counted from the interstitial's lowest form. The interstitial's lowest hops are one from form A to form B, in which 2 atoms move together, by 1.02 and 0.98 Å, with its saddle at 0.07 eV; one from form A to form A, in which the interstitial only turns in place, 2 atoms moving by 1.31 and 0.92 Å, at 0.07 eV; one from form A to form C, in which 2 atoms move together, by 1.42 and 0.98 Å, at 0.19 eV; one from form A to form A, in which 3 atoms move together, by 2.41, 1.42 and 1.02 Å, at 0.31 eV; one from form C to form C, in which 2 atoms move together, by 1.89 and 1.89 Å, at 0.34 eV. Of 33 candidate hops, 14 were followed to a saddle. As the potential relaxes them, without DFT, the hops that it followed to a saddle cross the crystal in the ab plane at 0.31 eV, which is at best an upper limit. That figure doesn't count as a value. Halfway along, and roughly relaxed by the potential in the smaller cell, one hop whose saddle wasn't reached lies at 0.24 eV. The search broke down there, so that is no result. The search was then repeated with PET-OMat as the potential. As the potential relaxes them, without DFT, the hops that it followed to a saddle cross the crystal along ⟨1 −1 0⟩ at 0.27 eV, which is at best an upper limit. That figure doesn't count as a value. Halfway along, and roughly relaxed by the potential in the smaller cell, one hop whose saddle wasn't reached lies at 0.19 eV. The search broke down there, so that is no result. Every barrier, place, length and energy here, but the perfect crystal's, comes from structures that the learned potential relaxed and DFT didn't. Fixed settings of the search for hops, unless a run says otherwise: BFGS relaxes the defect's forms to 0.015 eV/Å or for 150 steps, whichever comes first. Each hop is first relaxed halfway along, in up to 5 of the roomiest ways past the atoms in between. Only hops that may bear on a barrier, and a few more, get a band, by one of those ways. Another way gets one only if its middle lies below that band's top, so a lower way can be missed. A band starts with 5 to 9 images between its ends, and has springs of 1 eV/Å² and the improved tangent. FIRE moves it to 0.3 eV/Å or for 25 steps, and then, with its top image climbing and looser limits for the others, to 0.04 eV/Å or for 80 steps. A band that passes a resting place is split there. A top image that hasn't settled is then moved on its own, by BFGS. A hop is given up if its ends relax to other places, if over 0.12 eV/Å is left on its top image, or if an atom jumps over 2.2 Å between images. In a larger cell BFGS relaxes each form and saddle to 0.01 eV/Å or for 110 steps, with a saddle kept from moving along its unstable mode, or along its band if none is found. It counts as lost there if its fastest atom's distance to one of its 4 nearest neighbours changes by over 0.3 Å. Any band still running 120 minutes into the search is stopped, and so is any relaxation at 180 minutes. Fixed settings of the denser bands in PET-MAD: up to 12 hops that still have no saddle, and may decide the easiest path or the barrier that was asked for, get such bands from two starts, and keep the lower. Those have 7 to 35 images between their ends, whatever number the run has set, and springs of 5 eV/Å². FIRE moves them whole for up to 250 steps, and only then do their top images climb, by BFGS. They are given up 220 minutes into the search, and in this potential the search's other two limits on time are 180 minutes longer than usual. Within one search, any second potential only recalculates the energies, with no atom moved, and its figures aren't given here."]}, "run_times": {"this_calculation": ["The learned potential PET-MAD, relaxations and nudged elastic bands for an interstitial's hops, then single points of the smaller cell in PET-OMat (61 atoms, at least 14 paths, minima and saddles relaxed again with 181 atoms): 2.0 h on 16 vCPUs (AMD EPYC).", "The learned potential PET-OMat, relaxations and nudged elastic bands for an interstitial's hops, then single points of the smaller cell in PET-MAD (61 atoms, at least 9 paths, minima and saddles relaxed again with 181 atoms): 58 min on 16 vCPUs (AMD EPYC).", "Together these used 48 vCPU-hours."]}}